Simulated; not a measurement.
{"formula": "Zr5TiAl3", "space_group": "P6_3/mcm", "property": "magnetic moments under pressure", "method": {"name": "r²SCAN, from cells of slightly less and more volume with the shape and atoms relaxed, at 0 K", "program": "dft", "known_error": "In our tests of r²SCAN on three strongly magnetic metals, the net moment's fall with pressure was within 12% of the measured one in two of them, but three times too small in YFe₂, and in 29 crystals whose d ln m/d ln V was 1 or more, another meta-GGA found no magnetic order in half, and typically differed by a factor of two in the rest."}, "notes": ["The remaining notes are on the crystal's structure and ground state.", "r²SCAN can give a metal moments that are too large, or that the real one lacks, and can choose the wrong order."], "values": {"log_moment_slope_with_log_volume": 1.34, "hydrostatic_bulk_modulus_GPa": 106}, "structure": {"cell": {"a": 8.428, "c": 5.876}, "sites": [["Zr", "4d", "1/3", "2/3", 0], ["Zr", "6g", 0.3188, 0, 0.25], ["Ti", "2b", 0, 0, 0], ["Al", "6g", 0.6567, 0, 0.25]], "relaxed_in": "r²SCAN", "starting_structure": "a calculated one from the Alexandria database"}, "ground_state": {"method": "r²SCAN", "program": "dft", "energy_above_hull_meV_per_atom": 24, "magnetic_order": "antiferromagnetic"}, "notes_on_the_results": {"notes": ["With 2% less and more volume (steps of 0.02 in ln V), and the shape and atoms relaxed, in the same magnetic order, the pressure changes by +2.20 and −2.04 GPa, which is a bulk modulus of 106 GPa. Each 1% of volume changes a by 0.31% and c by 0.38%.", "The integral of the spin density's size, which is 0.21 μB per atom, changes by −2.67% when squeezed and by +2.70% when stretched, so d ln m/d ln V is 1.34."]}, "run_times": {"this_property": ["r²SCAN relaxation in a fixed cell, 6 runs (36 atoms, 126 k-points, spin-polarised): from 68 s (1 step) to 5.6 min (3 steps) on 16 vCPUs, summing to 18 min."]}}